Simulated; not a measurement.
{"formula": "Ba3Ag3In8", "space_group": "C2/m", "property": "relaxed structure and formation energy", "method": {"name": "r²SCAN", "program": "dft", "known_error": "On alloys and other crystals with few anions or none in our tests, it missed measured formation enthalpies by 0.05 eV per atom and volumes by 1.5% on average. Its competing phases and elements may have used any of our builds. Put on one zero, their energies agreed within 0.13 meV per atom in nine of ten, but about one magnetic run in fifty ended in another state."}, "notes": ["A learned potential took the relaxation's first steps, and DFT finished it. No distortion of lower symmetry was looked for, except any that an order of spins or orbitals brings, so the crystal may be unstable against one.", "The hull is built from a list of measured and predicted phases of these elements, in the same method. Most of those were relaxed by a learned potential and then loosely by DFT, which in a few left the potential's cell as it was.", "In our tests the cohesive energies of 22 transition metals missed by 0.4 eV per atom on average, and a compound carries its elements' errors in proportion.", "The states at the Fermi level are averaged over about 0.1 eV.", "A label such as Ba1 counts that element's sites, in the structure's order.", "The formation energy is relative to bcc Ba, fcc Ag and tetragonal In."], "structure": {"cell": {"a": 18.057, "b": 5.073, "c": 10.245, "beta": 124.09}, "sites": [["Ba", "2a", 0, 0, 0], ["Ba", "4i", 0.2878, 0, 0.2863], ["Ag", "2c", 0, 0, 0.5], ["Ag", "4i", 0.3484, 0, 0.9965], ["In", "4i", 0.1412, 0, 0.4327], ["In", "4i", 0.1427, 0, 0.8582], ["In", "4i", 0.3464, 0, 0.7156], ["In", "4i", 0.4961, 0, 0.3242]], "relaxed_in": "r²SCAN", "before_relaxation": {"source": "a calculated one from the Alexandria database", "space_group": "C2/m", "cell": {"a": 18.169, "b": 5.046, "c": 10.767, "beta": 126.03}, "sites": [["Ba", "2a", 0, 0, 0], ["Ba", "4i", 0.2937, 0, 0.2913], ["Ag", "2c", 0, 0, 0.5], ["Ag", "4i", 0.3461, 0, 0.9886], ["In", "4i", 0.1401, 0, 0.4274], ["In", "4i", 0.1442, 0, 0.8642], ["In", "4i", 0.3444, 0, 0.7164], ["In", "4i", 0.4964, 0, 0.3168]]}}, "values": {"formation_energy_eV_per_atom": -0.397, "energy_above_hull_meV_per_atom": 79, "cohesive_energy_eV_per_atom": 2.82, "band_gap_eV": 0.0, "states_at_fermi_level_per_eV_per_atom": 0.49, "unenhanced_sommerfeld_coefficient_mJ_per_K2_per_mol_of_atoms": 1.14, "density_g_per_cm3": 7.07, "volume_Å3_per_atom": 27.76, "magnetic_order": "none", "dimensions_of_bonding": 3, "is_polar": false, "nearest_neighbours_Å": {"Ag–In": 2.86, "Ba–In": 3.5}, "neighbours": {"Ba1": "8 In (2 at 3.60, 2 at 3.67 and 4 at 3.68 Å), 4 Ag at 3.72 Å and 2 Ba at 4.30 Å [4 more In at 4.21 Å]", "Ba2": "11 In at 3.50 to 3.91 Å, 5 Ag (2 at 3.59, 1 at 3.69 and 2 at 4.06 Å) and 1 Ba at 4.30 Å", "Ag1": "8 In (2 at 2.99, 2 at 3.08 and 4 at 3.09 Å) [distorted cube]", "Ag2": "5 In at 2.86 to 3.15 Å and 5 Ba (2 at 3.59, 1 at 3.69 and 2 at 3.72 Å)", "In1": "1 Ag at 2.99 Å, 5 In (2 at 3.03, 1 at 3.18 and 2 at 3.36 Å) and 4 Ba (2 at 3.50, 1 at 3.67 and 1 at 3.70 Å)", "In2": "4 Ag (2 at 2.90, 1 at 3.08 and 1 at 3.15 Å), 2 In at 3.31 Å and 4 Ba (2 at 3.50, 1 at 3.60 and 1 at 3.64 Å)", "In3": "1 Ag at 2.86 Å, 4 In (2 at 3.03, 1 at 3.09 and 1 at 3.18 Å) and 5 Ba (2 at 3.50, 2 at 3.68 and 1 at 3.91 Å)", "In4": "3 Ag (1 at 2.89 and 2 at 3.09 Å), 6 In at 3.09 to 3.53 Å and 2 Ba at 3.56 and 3.70 Å"}, "lowest_mixture_of_other_formulas": [{"formula": "BaAgIn3", "space_group": "I4mm", "share_of_atoms": 0.714, "formation_energy_eV_per_atom": -0.47, "structure_is_from": "OQMD"}, {"formula": "BaIn2", "space_group": "Imma", "share_of_atoms": 0.214, "formation_energy_eV_per_atom": -0.655, "structure_is_from": "the Materials Project"}, {"formula": "Ag", "share_of_atoms": 0.071}], "energy_above_that_mixture_meV_per_atom": 79}, "notes_on_the_results": {"notes": ["Another structure of this formula, one from Alexandria in space group Immm, lies 24 meV per atom below the crystal. That structure has a formation energy of −0.422 eV per atom and 27.9 Å³ per atom, and is listed with 14 atoms in its primitive cell. On its own mesh of k-points, that structure's gap is zero in r²SCAN.", "No moments survive from a start with parallel spins."]}, "run_times": {"relaxation_and_ground_state": ["The learned potential PET-MAD, first guess at the structure, which DFT may not use (14 atoms): 23 s on 4 vCPUs (Intel Xeon).", "r²SCAN single point, 2 runs (14 atoms): 41 s (96 k-points, light settings) and 53 s (36 k-points, spin-polarised) on 4 vCPUs (Intel Xeon).", "r²SCAN single point, 2 runs (14 atoms): 9 s (240 k-points) and 21 s (96 k-points, spin-polarised, light settings) on 16 vCPUs.", "r²SCAN relaxation, 2 runs (14 atoms): 41 s (96 k-points, 9 steps) and 66 s (240 k-points, 7 steps) on 16 vCPUs (Intel Xeon).", "r²SCAN single point with band energies (14 atoms, 135 k-points, bands at 180 k-points): 60 s on 16 vCPUs (Intel Xeon).", "Together these used 60 vCPU-minutes."]}}